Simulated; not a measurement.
{"formula": "InSnVF6", "space_group": "P1", "property": "Mössbauer parameters", "of": {"nucleus": "119Sn"}, "method": {"name": "r²SCAN+rVV10", "program": "dft", "known_error": "In our tests its isomer shifts missed 27 measured ones by 0.12 mm/s on average, and its splittings were typically a quarter off, and too large for tin(II)."}, "notes": ["The parameters are for atoms at rest. Velocities are for the γ ray of 23.87 keV. They are calculated without the U, on the structure and in the magnetic order that r²SCAN+U+rVV10 gave. The splitting has the sign of eQVzz, for the excited level's tabulated quadrupole moment Q of −132 mb (Stone, IAEA, INDC(NDS)-0833, 2021).", "The hyperfine field rests on the calculated magnetic order, leaves out its orbital and dipolar parts, and isn't given as a value. At Sb in Pd₂MnSb it was 15% too large (Phys. Rev. C 13, OSTI 7362589).", "The isomer shift is against CaSnO₃ or SnO₂, from the density at the nucleus by a straight line that is fitted to the measured shifts of 27 sites. How well it ranks similar crystals hasn't been tested.", "Spin–orbit coupling is left out, which can move the gradients at and beside In and Sn. In our tests it moved some heavy elements' by next to nothing, and Bi's in Bi₂Se₃ by over half.", "The gradients are those of the magnetic state, whose order, uneven filling of the orbitals or slight distortion can give a site a gradient or an asymmetry that the structure's symmetry forbids.", "The remaining notes are on the crystal's structure and ground state.", "In our tests on five chlorides and bromides, the gap in r²SCAN with a U was up to 1.5 eV too narrow. We have tested no fluoride, whose gap may be several eV too narrow.", "r²SCAN+U+rVV10 can choose the wrong magnetic order, or give one to a crystal that really has none."], "caution": "The crystal's structure or ground state is in some doubt; see the notes after the results.", "structure": {"cell": {"a": 4.821, "b": 5.713, "c": 5.623, "alpha": 114.36, "beta": 88.95, "gamma": 91.22}, "sites": [["In", "1a", 0, 0, 0], ["Sn", "1a", 0.4684, 0.331, 0.6518], ["V", "1a", 0.5683, 0.6702, 0.3449], ["F", "1a", 0.2888, 0.8154, 0.2246], ["F", "1a", 0.3854, 0.7736, 0.6814], ["F", "1a", 0.3785, 0.3293, 0.2545], ["F", "1a", 0.7585, 0.0163, 0.4694], ["F", "1a", 0.7595, 0.5447, 0.016], ["F", "1a", 0.808, 0.5083, 0.514]], "relaxed_in": "r²SCAN+U+rVV10 (U = 1 eV on V)", "starting_structure": "a calculated one from the Alexandria database"}, "values": {"sites": {"Sn": {"isomer_shift_mm_per_s": 3.75, "quadrupole_splitting_mm_per_s": 1.35, "Vzz_1e21_V_per_m2": -16.2, "asymmetry": 0.2, "Vzz_axis": "at 57° to its shortest bond (to F)", "contact_hyperfine_field_T": null}}}, "ground_state": {"method": "r²SCAN+U+rVV10", "program": "dft", "energy_above_hull_meV_per_atom": 80, "magnetic_order": "ferromagnetic", "kind_of_order_is_decided_in_this_method": false}, "notes_on_the_results": {"notes": ["At Sn the calculation gives a contact hyperfine field of −1.8 T, counted as positive along the crystal's net spin moment.", "By Löwdin's projections, Sn's valence shell holds 1.77 s and 1.08 p electrons, of which the p orbital along the axis of Vzz holds 0.47 electrons, and the two across it 0.31 each on average. These counts move charge from anions to cations, so they compare only between sites with like neighbours, and to about 0.03 electron. In our tests an imbalance of under 0.2 electron followed the gradient poorly. In a few test crystals an s electron was worth about +3.6 mm/s of shift, and a p electron −0.4.", "The remaining notes are on the crystal's structure and ground state.", "The crystal's relaxation moved far from the starting structure.", "The magnetic order is undecided, since the lowest states are too close to rank with confidence.", "The gap depends on the order: in r²SCAN+U+rVV10 and on the same k-points, another state, with opposed spins and no net moment, has a gap that is 0.08 eV wider.", "The electrons with a U may settle in several states, and this is the lowest that a search found in this cell."]}, "run_times": {"this_property": ["r²SCAN+rVV10 single point (9 atoms, 64 k-points, spin-polarised): 66 s on 4 vCPUs (AMD EPYC).", "r²SCAN+rVV10 single point, 2 runs (9 atoms, 280 k-points, spin-polarised): 43 to 55 s each on 16 vCPUs (AMD EPYC).", "r²SCAN+rVV10 single point with electric field gradients (9 atoms, 280 k-points, spin-polarised): 52 s on 16 vCPUs (AMD EPYC).", "Together these used 44 vCPU-minutes."]}}